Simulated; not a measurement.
{"series": "Guests making the same hops into vacancies of amorphous Ru₈₀P₂₀, in which only the guest changes", "guest": "Bi", "host": "amorphous Ru₈₀P₂₀", "what": "One Bi atom on a site of Ru, hopping into a vacancy of that site's element beside it. A real glass needn't diffuse by vacancies, which can close up, above all when it's warm.", "method": "Plane-wave PAW DFT in our DFT code, in neutral cells at the host's own lattice, with a Gaussian smearing of 0.1 eV and no vibrational terms. r²SCAN relaxed the atoms to about 0.025 eV/Å, and ran climbing-image elastic bands to 0.06, at the one k-point (¼, ¼, ¼) and without the program's default test that a top has only one unstable direction. Its energies are single points with a search for lower electronic states, on a shifted 2×2×2 mesh, with a smooth cutoff centred on 510 eV, and are extrapolated to no smearing. PBEsol and RPBE have the same structures, scaled to the host's volume in that functional, with no relaxation or search of their own, so a very low barrier can come out negative. They start from r²SCAN's state, or for a foreign guest from V to Ni afresh, with a moment on it.", "search": "The learned potential PET-MAD-S 1.6 tried 96 random vacancies, each with up to three of its nearest like atoms. 89 stayed open at both ends of a hop with a barrier, and each took its easiest such hop. r²SCAN ran 12 of them for the host's own atom, and these are among those that it confirmed. So they aren't a fair sample of all its sites, and probably favour that atom over a guest. A guest starts from that atom's band. The potential also relaxed three bowed paths for it, and r²SCAN ran the lowest that went another way, if that was about as low. Other neighbours' hops, and the vacancy's way back round the guest, weren't tried.", "definitions": "The substitution energy is that of exchanging a host atom for the guest, with both elements as reservoirs. It and the binding count from any lower state to which the host relaxed once its atom was put back (host_settled_by_eV). A vacancy's formation energy is against its own element too. The binding is positive where the guest makes the vacancy cheaper to form. The barrier is the path's top over its start. The activation over the host's own atom is the guest's barrier, less that atom's on the same hop and less the binding. An element's reference is its crystal, relaxed in each functional: rhombohedral Bi; hexagonal close-packed Ru. A rate is (kT/h) exp(−barrier/kT), with that prefactor assumed, for a guest that is already at the start. It ignores the hop back, and so is no rate of diffusion. Neighbours lie within 0.45 Å of the sum of the two covalent radii. Charges and volumes are Bader's, and are null where the program warned of unstable basins at or beside the guest, and for Be, whose charges proved erratic. Moments are Hirshfeld's, and in a host that is otherwise no magnet a small one on the cell alone may be an artefact. atoms_near lists those within 3.6 Å of the guest, by their x, y and z from it in Å. band is at the one k-point, and gives each image's distance of the guest from its start in Å, and its energy in eV. Of the other bands, an unfinished one was usually stopped as too high, so its top is no saddle, and one to no well ends under 0.05 eV below its top. band's_warnings are the program's own codes. estimated_change_at_a_relaxed_volume_eV comes from the pressures and the bulk modulus, and isn't included in any value.", "lab_check": "This missed its check. In 16 cases in Pd–Cu–Si and Fe–Ni–B glasses, changes between guests in the main method's mean activation over the host's own atom were set against those in measured activation energies of diffusion (as tabulated by Faupel et al., Rev. Mod. Phys., 2003). They were off by a mean of 0.92 eV, or 105% of their measured size, and 20 of the 45 over 0.3 eV had the right sign. No barrier, binding, substitution energy or vacancy's energy was checked by itself.", "known_errors": "Sites differ, and one guest's barriers in one host scatter by a median 60% of their mean. A missed path leaves a barrier too high. Twice as many bowed paths from another seed moved 48 barriers by a mean of 0.000 eV (0.0% of their mean size). Going from the one k-point to the mesh moved 1309 barriers of voids and vacancies by a mean of 0.05 eV (5% of their mean size), and a 3×3×3 mesh then moved 16 voids' barriers by a mean of 0.02 eV (1% of their mean size). VASP's r²SCAN, on the same structures, differed from 23 barriers by a mean of 0.005 eV (0.5% of their mean size). The test of a top's order left 13 voids' barriers unchanged, 12 of them in metallic glasses. Three more, in trial cells of nitrides, gave no comparison, as the repeat found a lower start. No larger cell was tried.", "the_host": {"cells": "3 periodic cells with no surface, chosen from four or five for a low energy and no strong Bragg peak, though so small a cell can be partly ordered or demixed. Learned potentials quenched them from the melt (NEP89, under 1 GPa, at about 2 and 40 K/ps). The learned PET-MAD-S 1.6 annealed each briefly and kept whichever of 500 or more local disturbances, swaps of unlike atoms among them, lowered it, and r²SCAN relaxed it to about zero stress. Such a glass can still settle further, and a deposited film can be more porous, less pure or crystalline.", "atoms_in_a_cell": {"P": 20, "Ru": 80}, "in_r²SCAN_without_spin": {"density_g_cm3": 10.66, "one_cell's_rough_bulk_modulus_GPa": 290, "states_at_the_Fermi_level_per_eV_and_atom": 0.82, "mean_Bader_charges_e": {"P": -0.18, "Ru": 0.04}}}, "over_the_hops": {"on_Ru_sites": {"substitution_energy_eV": {"count": 4, "mean": {"r²SCAN": 1.56, "PBEsol": 1.45, "RPBE": 1.55}, "r²SCAN's_range": [0.75, 2.15], "r²SCAN's_standard_error": 0.29, "methods'_agreement_beyond_0.05_eV": {"on_each_member's_sign": {"agree": 4, "disagree": 0}, "on_each_pair's_order": {"agree": 5, "disagree": 0, "too_close_to_tell": 1}}}, "binding_to_the_vacancy_eV": {"count": 4, "mean": {"r²SCAN": 0.93, "PBEsol": 0.98, "RPBE": 0.91}, "r²SCAN's_range": [0.81, 1.09], "r²SCAN's_standard_error": 0.06, "methods'_agreement_beyond_0.05_eV": {"on_each_member's_sign": {"agree": 4, "disagree": 0}, "on_each_pair's_order": {"agree": 5, "disagree": 0, "too_close_to_tell": 1}}}, "barrier_eV": {"count": 2, "mean": {"r²SCAN": 0.48, "PBEsol": 0.5, "RPBE": 0.47}, "r²SCAN's_range": [0.19, 0.76], "r²SCAN's_standard_error": 0.28, "methods'_agreement_beyond_0.05_eV": {"on_each_member's_sign": {"agree": 2, "disagree": 0}, "on_each_pair's_order": {"agree": 1, "disagree": 0}}}, "activation_over_the_host's_own_atom_eV": {"count": 2, "mean": {"r²SCAN": -1.27, "PBEsol": -1.21, "RPBE": -1.21}, "r²SCAN's_range": [-0.88], "r²SCAN's_standard_error": 0.39, "methods'_agreement_beyond_0.05_eV": {"on_each_member's_sign": {"agree": 2, "disagree": 0}, "on_each_pair's_order": {"agree": 1, "disagree": 0}}}}}, "hops": [{"hop": 1, "cell": 1, "between_sites_of": "Ru", "no_barrier": "From both sites the guest relaxed to within 1 Å of one place, so it makes no hop between them.", "substitution_energy_eV": {"r²SCAN": 1.68, "PBEsol": 1.62, "RPBE": 1.69}, "binding_to_the_vacancy_eV": {"r²SCAN": 0.81, "PBEsol": 0.86, "RPBE": 0.78}, "barrier_of_the_host's_own_atom_eV": {"PBEsol": 1.78, "RPBE": 1.57}, "vacancy's_formation_energy_with_no_guest_eV": {"r²SCAN": 1.56, "PBEsol": 1.79, "RPBE": 1.5}, "in_r²SCAN": {"with_no_vacancy": {"distance_from_the_site_Å": 0.3, "neighbours": {"P": {"count": 1, "shortest_Å": 2.79, "mean_Å": 2.79}, "Ru": {"count": 11, "shortest_Å": 2.65, "mean_Å": 2.86}}, "charge_e": 0.5, "volume_Å³": 17.2, "moment_μB": 0.0}, "at_the_start": {"neighbours": {"P": {"count": 1, "shortest_Å": 2.82, "mean_Å": 2.82}, "Ru": {"count": 10, "shortest_Å": 2.63, "mean_Å": 2.87}}, "charge_e": 0.47, "volume_Å³": 18.6, "moment_μB": 0.0, "atoms_near": "Ru -0.92 1.90 -1.56; Ru -1.88 1.59 0.99; Ru 1.76 -1.97 0.37; Ru 1.27 0.27 2.33; P 0.68 -1.96 -1.91; Ru -1.37 -0.79 -2.37; Ru -0.73 -2.66 0.99; Ru -2.76 -1.04 0.18; Ru 2.89 0.60 0.00; Ru 1.56 1.56 -2.25; Ru -1.49 -0.32 2.85; P -0.19 1.98 2.74"}}}, {"hop": 2, "cell": 1, "between_sites_of": "Ru", "no_barrier": "From both sites the guest relaxed to within 1 Å of one place, so it makes no hop between them.", "substitution_energy_eV": {"r²SCAN": 0.75, "PBEsol": 0.73, "RPBE": 0.85}, "binding_to_the_vacancy_eV": {"r²SCAN": 1.09, "PBEsol": 1.2, "RPBE": 1.08}, "barrier_of_the_host's_own_atom_eV": {"r²SCAN": 0.57, "PBEsol": 0.5, "RPBE": 0.5}, "vacancy's_formation_energy_with_no_guest_eV": {"r²SCAN": 1.53, "PBEsol": 1.74, "RPBE": 1.46}, "in_r²SCAN": {"with_no_vacancy": {"distance_from_the_site_Å": 0.1, "neighbours": {"Ru": {"count": 11, "shortest_Å": 2.65, "mean_Å": 2.86}}, "charge_e": 0.4, "volume_Å³": 18.1, "moment_μB": 0.0}, "at_the_start": {"neighbours": {"Ru": {"count": 10, "shortest_Å": 2.66, "mean_Å": 2.92}}, "charge_e": 0.47, "volume_Å³": 20.0, "moment_μB": 0.0, "atoms_near": "Ru -0.07 1.55 -2.16; Ru 0.50 -2.01 1.76; Ru 1.45 0.49 2.27; Ru -2.17 1.68 -0.26; Ru -0.83 -2.56 -0.76; Ru -1.32 -0.28 2.60; Ru -0.60 2.26 1.78; Ru 1.61 2.58 -0.18; P 1.35 -0.26 -2.82; Ru -3.17 -0.63 0.47; Ru -2.29 0.05 -2.38; P 1.28 -3.35 0.01"}}}, {"hop": 3, "cell": 2, "between_sites_of": "Ru", "doubts": ["Some of these results are doubtful; see the notes after them."], "barrier_eV": {"r²SCAN": 0.76, "PBEsol": 0.89, "RPBE": 0.76}, "end_over_start_eV": {"r²SCAN": 0.76, "PBEsol": 0.9, "RPBE": 0.77}, "substitution_energy_eV": {"r²SCAN": 1.66, "PBEsol": 1.5, "RPBE": 1.59}, "binding_to_the_vacancy_eV": {"r²SCAN": 0.97, "PBEsol": 0.97, "RPBE": 0.95}, "activation_over_the_host's_own_atom_eV": {"r²SCAN": -0.88, "PBEsol": -0.73, "RPBE": -0.81}, "barrier_of_the_host's_own_atom_eV": {"r²SCAN": 0.67, "PBEsol": 0.65, "RPBE": 0.62}, "vacancy's_formation_energy_with_no_guest_eV": {"r²SCAN": 1.16, "PBEsol": 1.36, "RPBE": 1.12}, "log10_of_the_hop's_rate_per_s": {"100 °C": {"r²SCAN": 2.7, "PBEsol": 0.8, "RPBE": 2.6, "spread": 1.9}, "400 °C": {"r²SCAN": 7.5, "PBEsol": 6.5, "RPBE": 7.4, "spread": 1.0}}, "in_r²SCAN": {"with_no_vacancy": {"distance_from_the_site_Å": 0.1, "neighbours": {"P": {"count": 1, "shortest_Å": 2.83, "mean_Å": 2.83}, "Ru": {"count": 12, "shortest_Å": 2.7, "mean_Å": 2.95}}, "charge_e": 0.53, "volume_Å³": 17.8, "moment_μB": 0.0}, "at_the_start": {"neighbours": {"P": {"count": 1, "shortest_Å": 2.99, "mean_Å": 2.99}, "Ru": {"count": 7, "shortest_Å": 2.66, "mean_Å": 2.83}}, "charge_e": 0.52, "volume_Å³": 20.2, "moment_μB": 0.0, "atoms_near": "Ru -0.95 0.04 -2.48; Ru 2.57 0.37 0.63; Ru 1.15 -1.93 1.59; Ru -1.76 -1.61 1.43; Ru -2.28 1.58 -0.75; P -2.91 -0.59 -0.34; Ru -1.64 -2.16 -1.29; P 0.85 2.86 0.54; Ru 0.75 1.59 2.53; Ru -0.45 2.53 -2.40; P 1.82 -3.04 -0.45; Ru -0.91 -0.38 3.44"}, "at_the_top": {"neighbours": {"P": {"count": 2, "shortest_Å": 2.82, "mean_Å": 2.83}, "Ru": {"count": 7, "shortest_Å": 2.56, "mean_Å": 2.81}}, "charge_e": 0.48, "volume_Å³": 19.2, "moment_μB": 0.0, "atoms_near": "Ru 1.18 1.27 1.88; Ru -2.28 0.49 -1.33; P 0.61 -2.67 0.70; P -0.44 -1.27 -2.50; Ru -0.11 -1.22 2.56; Ru 2.46 1.30 -0.61; Ru -2.42 -1.47 0.37; Ru 0.22 1.59 -2.39; Ru 1.62 -1.86 -1.69; P -0.86 2.78 1.26; Ru 0.86 3.32 -0.11; Ru 3.39 -0.68 0.61"}, "moving_most_across_the_top": "Ru, 3.0 Å from the guest", "at_the_end": {"neighbours": {"P": {"count": 2, "shortest_Å": 2.81, "mean_Å": 2.81}, "Ru": {"count": 7, "shortest_Å": 2.55, "mean_Å": 2.81}}, "charge_e": 0.5, "volume_Å³": 19.1, "moment_μB": 0.0}, "jump_Å": 1.74, "neighbours_left_behind": 4, "other_atoms_that_moved_over_1_Å": ["P 1.1"], "band": [[0.0, 0.0], [0.8, 0.45], [1.2, 0.55], [1.3, 0.63], [1.6, 0.56], [1.7, 0.6], [1.7], [1.7]], "other_bands'_tops_eV": ["0.87 (to no well)"], "moved_with_spin": false, "rise_in_the_cell's_pressure_from_start_to_top_GPa": 0.77, "estimated_change_at_a_relaxed_volume_eV": {"barrier": -0.03}}, "notes_on_the_results": {"doubts": ["The end lies under 0.05 eV below the top, on the band or in the single points, so the guest may fall straight back.", "At the start, a host atom lies over 1 Å from its place in the hop of the host's own atom."]}}, {"hop": 4, "cell": 3, "between_sites_of": "Ru", "doubts": ["Some of these results are doubtful; see the notes after them."], "barrier_eV": {"r²SCAN": 0.19, "PBEsol": 0.12, "RPBE": 0.18}, "end_over_start_eV": {"r²SCAN": -0.66, "PBEsol": -0.76, "RPBE": -0.62}, "substitution_energy_eV": {"r²SCAN": 2.15, "PBEsol": 1.95, "RPBE": 2.08}, "binding_to_the_vacancy_eV": {"r²SCAN": 0.86, "PBEsol": 0.88, "RPBE": 0.83}, "activation_over_the_host's_own_atom_eV": {"PBEsol": -1.68, "RPBE": -1.62}, "barrier_of_the_host's_own_atom_eV": {"r²SCAN": 1.0, "PBEsol": 0.92, "RPBE": 0.97}, "vacancy's_formation_energy_with_no_guest_eV": {"r²SCAN": 1.51, "PBEsol": 1.84, "RPBE": 1.46}, "log10_of_the_hop's_rate_per_s": {"100 °C": {"r²SCAN": 10.3, "PBEsol": 11.3, "RPBE": 10.5, "spread": 1.0}, "400 °C": {"r²SCAN": 11.7, "PBEsol": 12.3, "RPBE": 11.8, "spread": 0.6}}, "in_r²SCAN": {"with_no_vacancy": {"distance_from_the_site_Å": 0.1, "neighbours": {"P": {"count": 1, "shortest_Å": 2.85, "mean_Å": 2.85}, "Ru": {"count": 11, "shortest_Å": 2.6, "mean_Å": 2.86}}, "charge_e": 0.52, "volume_Å³": 16.8, "moment_μB": 0.0}, "at_the_start": {"neighbours": {"P": {"count": 1, "shortest_Å": 2.97, "mean_Å": 2.97}, "Ru": {"count": 11, "shortest_Å": 2.62, "mean_Å": 2.94}}, "charge_e": 0.51, "volume_Å³": 18.9, "moment_μB": 0.0, "atoms_near": "Ru 1.14 -2.09 -1.09; Ru -0.85 -0.38 2.45; Ru -1.31 2.20 -0.61; Ru -1.01 -0.60 -2.40; Ru 1.51 2.35 -0.37; Ru 2.32 0.31 -1.77; P 1.44 -0.95 2.42; Ru 1.36 1.45 2.27; Ru -3.00 0.54 0.73; Ru 0.15 -2.74 1.65; Ru 0.30 1.94 -2.67; Ru -1.36 2.20 2.10; P -2.88 0.66 -1.55; Ru 3.29 -1.38 0.05"}, "at_the_top": {"neighbours": {"P": {"count": 1, "shortest_Å": 2.9, "mean_Å": 2.9}, "Ru": {"count": 8, "shortest_Å": 2.57, "mean_Å": 2.86}}, "charge_e": 0.57, "volume_Å³": 19.0, "moment_μB": 0.0, "atoms_near": "Ru -0.36 0.03 2.54; Ru -0.57 -0.23 -2.51; Ru -0.78 2.44 -0.63; Ru 1.69 -1.65 -1.20; Ru -2.59 0.93 0.77; P 2.01 -0.50 2.02; Ru 0.70 -2.36 1.61; P -2.53 1.06 -1.51; Ru 2.96 0.62 -1.36; Ru 2.10 2.62 -0.30; Ru -0.92 2.60 2.07; Ru 1.81 1.82 2.31; Ru 0.92 2.08 -2.63"}, "moving_most_across_the_top": "the guest", "at_the_end": {"neighbours": {"Ru": {"count": 10, "shortest_Å": 2.65, "mean_Å": 2.83}}, "charge_e": 0.51, "volume_Å³": 17.9, "moment_μB": 0.0}, "jump_Å": 2.1, "neighbours_left_behind": 7, "other_atoms_that_moved_over_1_Å": [], "band": [[0.0, 0.0], [0.0, 0.02], [0.1, 0.0], [0.1, 0.08], [0.2, 0.09], [0.2, 0.09], [0.6, 0.14], [1.1, 0.04], [1.6, -0.41], [1.9, -0.72], [2.1, -0.8]], "band's_warnings": ["neb_end_point"], "moved_with_spin": false, "rise_in_the_cell's_pressure_from_start_to_top_GPa": -0.26, "estimated_change_at_a_relaxed_volume_eV": {"barrier": 0.01}}, "notes_on_the_results": {"doubts": ["At the start, a host atom lies over 1 Å from its place in the hop of the host's own atom."]}}], "run_times": ["r²SCAN relaxations and elastic bands in our DFT code, for a hop into a vacancy, 4 runs (99 atoms): 25 to 40 s each on one H200.", "searches for lower electronic states, and single points in r²SCAN, PBEsol and RPBE, in our DFT code, 6 runs (99 to 100 atoms): 35 to 132 s each on one H200.", "a search for paths on the learned potential PET-MAD-S 1.6, 4 runs (99 atoms): 103 to 721 s each on 4 vCPUs (AMD EPYC).", "r²SCAN relaxations and elastic bands in our DFT code, for a hop into a vacancy, 4 runs (99 atoms): 18 to 111 s each on one H100.", "searches for lower electronic states, and single points in r²SCAN, PBEsol and RPBE, in our DFT code, 9 runs (99 to 100 atoms): 34 to 110 s each on one H100.", "r²SCAN relaxations in our DFT code, of a guest on the host's site, 4 runs (100 atoms): 198 to 260 s each on 8 vCPUs (AMD EPYC 9755).", "r²SCAN relaxation of an element's crystal in our DFT code, 2 runs (2 atoms): 12 to 18 s each on 8 vCPUs (AMD EPYC).", "PBEsol relaxation of an element's crystal in our DFT code, 2 runs (2 atoms): 9 to 12 s each on 8 vCPUs (AMD EPYC).", "RPBE relaxation of an element's crystal in our DFT code, 2 runs (2 atoms): 8 to 13 s each on 8 vCPUs (AMD EPYC)."]}